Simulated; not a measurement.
{"reaction": "W(CO)5(NH3) → W(CO)5 + NH3", "what": "Loss of NH3 from amminepentacarbonyltungsten as a neutral molecule, in the gas", "ligands": {"CO": "carbonyl", "NH3": "ammine"}, "about": "Each species is calculated as one uncharged molecule in vacuum, in its lowest form found, whatever its form in a real solid, liquid or vapour. Molecules are chosen to fill series, and some have never been made.", "series": ["Loss of NH3 from M(CO)5(NH3) as a neutral molecule, in the gas", "Loss of L from W(CO)5L as a neutral molecule, in the gas"], "method": {"program": "The DFT code, in Gaussian basis sets, with all electrons and scalar relativity (X2C).", "structures": "Shapes, conformers and spins were searched with the learned potential OrbMol-v2. The lowest few of each spin were then relaxed in PBE0-D3(BJ), which also gave the harmonic vibrations. That used x2c-TZVPPall on C and H, and the energies' basis on other atoms.", "energies": "Single points on those structures, each with a search for lower electronic states, in x2c-TZVPPall (quadruple zeta from K on) with added diffuse functions, and with no counterpoise correction. Open shells are unrestricted, and so is a singlet where that lowers it. Each species has the spin that is lowest in ωB97M-V, which is the main method. ωB97M(2) is a double hybrid. Its second-order term can fail badly for a partly filled d shell, above all in the first row.", "CCSD(T)": "On restricted Hartree–Fock orbitals, in x2c-TZVPPall, plus MP2's change on going to x2c-QZVPPall with added diffuse functions. Hf to Hg instead have cc-pwCVTZ-PP and cc-pwCVQZ-PP, with core potentials. The valence is correlated, with any shells just under it, and the rest is frozen. It isn't extrapolated to a complete basis.", "thermal_terms": "An ideal gas at 1 bar, of rigid rotors with PBE0-D3(BJ)'s unscaled harmonic vibrations. The entropy of modes under about 100 cm⁻¹ is damped by Grimme's formula. Only one conformer counts, so entropies and free energies of floppy molecules are rough. All the methods share these terms, and the spin–orbit shift.", "charges_and_bond_orders": "Intrinsic charges and spin populations come from the DFT code's own form of intrinsic atomic orbitals, and bond orders are Wiberg–Mayer indices in similar orbitals.", "spin_orbit_coupling": "Its shift is that of self-consistent two-component PBE0, in a triple-zeta basis with spin–orbit core potentials on heavy atoms. A light degenerate radical has its first-order lowering instead, and a free F, Cl or Br atom has its hydride's shift plus that lowering (an atom's from the DFT code's built-in PBE atom)."}, "check_against_measurements": "On 25 measured binding enthalpies of neutral ligands (mostly CO on transition metals, and amines and ethers on group 13), ωB97M-V is off by a mean of 13 kJ/mol (12%), and misses the marks that were set beforehand. Its changes between like molecules are 52% off, and 23 of the 27 clear ones have the right sign. The other methods' mean errors are PBE0-D3(BJ) 14% (a miss), r²SCAN-D4 17% (a miss), ωB97M(2) 27% (a miss), CCSD(T) 9.9% on 18. CCSD(T)'s leaves out 2 cases with a free Cu atom or opposed spins, withheld by a rule made after this check showed that such values can be far off.", "check_of_the_search": "Of 139 random reactions that were searched again, with 2.5 times the effort and other random starts, 0 of 263 species and 2 of 32 saddles came out over 4 kJ/mol lower. The largest fall in a barrier was 41 kJ/mol (13%). The reaction enthalpies moved by a mean of 0.1 kJ/mol (0.04%). That leaves out 1 whose repeat hadn't ended.", "products_less_reactants": {"enthalpy_at_298_K_kJ_per_mol": {"ωB97M-V": 134.4, "PBE0-D3(BJ)": 138.4, "r²SCAN-D4": 138.0, "ωB97M(2)": 142.5, "CCSD(T)": 137.3}, "agreement": "The 5 values agree on its sign. They span 8 kJ/mol, or 6% of ωB97M-V's.", "its_parts_kJ_per_mol": {"ωB97M-V electronic energy": 145.2, "spin–orbit shift": -1.0, "PBE0-D3(BJ) zero-point energy": -12.1, "heating to 298 K": 2.3}, "PBE0-D3(BJ)_entropy_at_298_K_J_per_mol_K": 133, "ωB97M-V_Gibbs_energy_at_1_bar_kJ_per_mol": {"298 K": 95, "500 K": 66, "700 K": 38}, "D3(BJ)_dispersion's_part_of_PBE0's_value_kJ_per_mol": 11.6}, "the_broken_bond_in_PBE0-D3(BJ)": {"ligand": "NH3", "distances_Å": {"W–N": 2.329}, "bond_order": 0.32, "relaxed_force_constant_N_per_m": 117, "ligand's_intrinsic_charge_e": 0.22, "ligand's_Bader_charge_e": 0.11, "electronic_energy_to_part_the_unrelaxed_fragments_kJ_per_mol": 152, "their_relaxation_afterwards_kJ_per_mol": {"the rest": -3, "the ligand": 0}}, "ceilings_on_the_rate": {"method": "A rough ceiling, as no path was searched: the equilibrium constant, times the rate at which the two products would rejoin if every collision of hard spheres 5 Å across did so, and at most kT/h. A barrier to rejoining, a change of spin or the need to line up makes the real rate lower, perhaps by powers of ten. It's the forward rate alone, in the high-pressure limit, so a small molecule at a reactor's pressure can be far slower, and a surface far faster. The rates aren't checked against measurements, and an error of 10 kJ/mol changes one 8-fold at 300 °C. The methods share their entropies, whose error can be tenfold too, and isn't in the spread.", "200 °C": {"log10_of_the_rate_per_s": {"ωB97M-V": 2.2, "PBE0-D3(BJ)": 1.8, "r²SCAN-D4": 1.8, "ωB97M(2)": 1.4, "CCSD(T)": 1.9}, "spread_across_methods_in_powers_of_ten": 0.9, "in_ωB97M-V": {"set_by": "the products' parting", "ΔH_kJ_per_mol": 133, "log10_of_the_prefactor_of_exp(−ΔH/RT)_per_s": 16.9}}, "300 °C": {"log10_of_the_rate_per_s": {"ωB97M-V": 4.8, "PBE0-D3(BJ)": 4.5, "r²SCAN-D4": 4.5, "ωB97M(2)": 4.1, "CCSD(T)": 4.6}, "spread_across_methods_in_powers_of_ten": 0.7, "in_ωB97M-V": {"set_by": "the products' parting", "ΔH_kJ_per_mol": 132, "log10_of_the_prefactor_of_exp(−ΔH/RT)_per_s": 16.9}}, "400 °C": {"log10_of_the_rate_per_s": {"ωB97M-V": 6.6, "PBE0-D3(BJ)": 6.3, "r²SCAN-D4": 6.4, "ωB97M(2)": 6.0, "CCSD(T)": 6.4}, "spread_across_methods_in_powers_of_ten": 0.6, "in_ωB97M-V": {"set_by": "the products' parting", "ΔH_kJ_per_mol": 131, "log10_of_the_prefactor_of_exp(−ΔH/RT)_per_s": 16.8}}}, "species": [{"species": "W(CO)5(NH3)", "name": "amminepentacarbonyltungsten", "formula": "C5H3NO5W", "spin": "singlet", "spins_tried": ["singlet", "triplet", "quintet"], "starts_relaxed": {"by the learned potential": 28, "by DFT, until clearly higher": 3}, "in_PBE0-D3(BJ)": {"bonds_to_the_centre": [{"ligand": "CO", "count": 4, "distances_Å": {"W–C": 2.035}, "bond_order": 0.87, "relaxed_force_constant_N_per_m": 246, "ligand's_intrinsic_charge_e": -0.09}, {"ligand": "CO", "count": 1, "distances_Å": {"W–C": 1.971}, "bond_order": 1.08, "relaxed_force_constant_N_per_m": 338, "ligand's_intrinsic_charge_e": -0.09}, {"ligand": "NH3", "count": 1, "distances_Å": {"W–N": 2.329}, "bond_order": 0.32, "relaxed_force_constant_N_per_m": 117, "ligand's_intrinsic_charge_e": 0.22}], "angles_degrees": {"C–W–C": [89, 90, 177], "C–W–N": [91, 92, 180]}, "centre's_charge_e": {"intrinsic": 0.23, "Bader": 1.54}, "dipole_moment_D": 6.66, "highest_filled_level_eV": -6.26, "orbital_gap_eV": 4.15, "zero_point_energy_kJ_per_mol": 212.3, "entropy_at_298_K_J_per_mol_K": 503, "strongest_harmonic_infrared_bands_[cm⁻¹,km/mol]": [[396, 130], [636, 89], [1242, 134], [2043, 6064], [3621, 74]], "atoms_Å": "W 0.000 0.000 0.000; C -0.900 -0.137 -1.820; O -1.362 -0.203 -2.864; C 1.684 0.445 -0.923; O 2.666 0.705 -1.459; C -0.434 1.988 0.060; O -0.633 3.113 0.066; C 0.988 0.155 1.773; O 1.588 0.252 2.742; C 0.515 -1.965 -0.118; O 0.846 -3.056 -0.211; N -1.983 -0.518 1.106; H -1.934 -1.417 1.568; H -2.201 0.168 1.818; H -2.775 -0.552 0.476"}}, {"species": "W(CO)5", "name": "pentacarbonyltungsten", "formula": "C5O5W", "spin": "singlet", "spins_tried": ["singlet", "triplet", "quintet"], "starts_relaxed": {"by the learned potential": 42, "by DFT, until clearly higher": 4}, "in_PBE0-D3(BJ)": {"bonds_to_the_centre": [{"ligand": "CO", "count": 4, "distances_Å": {"W–C": 2.04}, "bond_order": 0.85, "relaxed_force_constant_N_per_m": 238, "ligand's_intrinsic_charge_e": -0.05}, {"ligand": "CO", "count": 1, "distances_Å": {"W–C": 1.928}, "bond_order": 1.28, "relaxed_force_constant_N_per_m": 385, "ligand's_intrinsic_charge_e": -0.04}], "angles_degrees": {"C–W–C": [89, 90, 178, 179]}, "centre's_charge_e": {"intrinsic": 0.23, "Bader": 1.46}, "dipole_moment_D": 2.82, "highest_filled_level_eV": -6.98, "orbital_gap_eV": 3.47, "zero_point_energy_kJ_per_mol": 109.6, "entropy_at_298_K_J_per_mol_K": 443, "strongest_harmonic_infrared_bands_[cm⁻¹,km/mol]": [[397, 120], [589, 36], [621, 58], [2041, 1027], [2072, 4832]], "atoms_Å": "W 0.000 0.000 0.000; C 0.939 -1.096 -1.442; O 1.513 -1.698 -2.220; C -0.891 1.103 1.466; O -1.339 1.726 2.309; C 1.702 0.277 0.862; O 2.717 0.443 1.375; C -0.261 -1.689 1.114; O -0.358 -2.623 1.759; C 0.305 1.697 -1.091; O 0.524 2.650 -1.675"}}, {"species": "NH3", "name": "ammonia", "formula": "H3N", "smiles": "N", "spin": "singlet"}], "run_times": ["search over shapes, conformers and spins, with the learned potential OrbMol-v2, 3 runs (4 to 15 atoms): 11 to 158 s each on 4 vCPUs (AMD EPYC).", "PBE0-D3(BJ) relaxations and vibrations, in the DFT code, 2 runs (11 to 15 atoms): 1,379 to 1,405 s each on 8 vCPUs (AMD EPYC).", "single points in four functionals, with PBE0's charges and bond orders, in the DFT code, 2 runs (11 to 15 atoms): 186 to 266 s each on 8 vCPUs (AMD EPYC).", "PBE0-D3(BJ) relaxations and vibrations, in the DFT code (4 atoms): 7 s on 4 vCPUs (AMD EPYC).", "single points in four functionals, with PBE0's charges and bond orders, in the DFT code (4 atoms): 15 s on 4 vCPUs (AMD EPYC).", "PBE0 single points without and with spin–orbit coupling, in the DFT code, 2 runs (11 to 15 atoms): 8 to 22 s each on 8 vCPUs (AMD EPYC).", "CCSD(T) in a triple-zeta basis, and MP2 in a quadruple-zeta one, in the DFT code (15 atoms): 797 s on 32 vCPUs (AMD EPYC).", "CCSD(T) in a triple-zeta basis, and MP2 in a quadruple-zeta one, in the DFT code (11 atoms): 418 s on 16 vCPUs (AMD EPYC).", "PBE0 single points without and with spin–orbit coupling, in the DFT code (4 atoms): 3 s on 4 vCPUs (AMD EPYC).", "CCSD(T) in a triple-zeta basis, and MP2 in a quadruple-zeta one, in the DFT code (4 atoms): 3 s on 4 vCPUs (AMD EPYC).", "PBE0-D3(BJ) single points of the two unrelaxed fragments, in the DFT code (11 atoms): 15 s on 8 vCPUs (AMD EPYC)."]}